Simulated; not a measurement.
{"material": "monolayer WSi₂N₄ on Os(10-10)", "family": "contacts to monolayer semiconductors", "design": {"channel": "WSi2N4", "contact": "Os", "face": "(10-10)"}, "system": "monolayer WSi₂N₄ on Os(10-10)", "channel": "WSi₂N₄", "contact": "Os", "contact_structure": "hcp", "contact_face": "(10-10)", "method": "One unstrained sheet on a slab of the contact, relaxed in r²SCAN+rVV10 by our DFT code, with 0.1 eV of Gaussian smearing, from a structure that the learned potential PET-MAD had chosen and relaxed. The free sheet's HSE06 band edges, with spin–orbit shifts from r²SCAN in VASP, are placed by the electrostatic potential at the sheet's innermost atoms. The values are the cells' weighted mean.", "check_against_measurements": {"summary": "Against published spectra of 18 monolayers on clean conductors (such as those of Bruix et al.), hole barriers were 0.20 eV off (root mean square, and 0.64 at worst), and the change from one channel to another 0.13 eV off, while three monolayer transistors' electron barriers (Xing et al. and Liu et al.) were 0.16 to 0.63 eV under the calculated ones. The change from one contact to another is much less sure: in those spectra it was 0.23 eV off, no better than predicting no change (0.20), and in devices, mostly of thicker flakes that were calculated as one sheet, it was 0.34 eV off against 0.42, a gain that rests on one laboratory's series, with only 5 of 14 large calculated changes measured at half their size or more. One more measured contact gave no result, as its relaxation didn't settle. A later comparison, with one spectrum each of MoSSe, WSSe, PtTe₂, phosphorene, arsenene and PbI₂ (such as that of Sakano et al.), was worse: their hole barriers were 0.38 eV off (0.73 for phosphorene), and a change of channel 0.41 eV, against 0.73 for predicting none. Beyond those, only the dichalcogenides of Mo and W, PtSe₂, InSe and GaSe were compared. The other properties, the metallic compounds and most of the other contacts weren't.", "properties": {"electron barrier": {"bar": "missed, with an error of 0.23 eV in a change of contact in spectra, against 0.20 for predicting no change, though it met the bar in devices and, over all the spectra, for a change of channel", "least_change_taken_as_resolved": "0.45 eV"}, "hole barrier": {"bar": "missed, with an error of 0.23 eV in a change of contact in spectra, against 0.20 for predicting no change, though it met the bar in devices and, over all the spectra, for a change of channel", "least_change_taken_as_resolved": "0.45 eV"}}, "failed": {"a barrier's change between two contacts, against spectra": "an error in a change of 0.23 eV, against a bar of 0.40 and 0.20 for predicting no change, though it beat that against devices"}}, "limits": "This is an ideal, clean and static contact to an undoped sheet, unlike a metal that is evaporated straight onto one. The free sheet's edges are moved rigidly, which leaves out the contact's screening of the gap and the mixing of their states. Barriers read from transistors can be far lower. Only pure Fe, Co and Ni have spin, and no charge density wave is looked for, though a contact's free top layer can relax into one. The sheet can shift one thin slab's work function by up to about 0.3 eV.", "definitions": "The electron barrier is the sheet's conduction edge less the Fermi level, and the hole barrier the Fermi level less its valence edge. The spacing is between the two facing planes of atoms. The work of separation parts the two without letting either relax.", "free_sheet": {"structure": "MoSi₂N₄ type (α₁)", "lattice_A": [2.892, 2.892], "ionisation_energy_eV": 5.548, "electron_affinity_eV": 2.854}, "values": {"electron_barrier_eV": 1.132, "hole_barrier_eV": 1.562, "work_function_of_slab_underside_eV": 5.163, "vacuum_level_change_on_adding_sheet_eV": -1.172, "rigid_work_of_separation_J_per_m2": 0.528, "spacing_between_outer_planes_A": 2.996}, "cells": [{"contact_thickness": "8 planes", "contact_strains": [0.0342, -0.0328], "area_A2": 94.15, "weight": 0.5, "values": {"electron_barrier_eV": 1.089, "hole_barrier_eV": 1.605, "work_function_of_slab_underside_eV": 5.169, "vacuum_level_change_on_adding_sheet_eV": -1.222, "rigid_work_of_separation_J_per_m2": 0.535, "spacing_between_outer_planes_A": 2.965}, "largest_force_eV_per_A": 0.024, "structure_from_learned_potential": {"cell_A": [[0.0, 5.009, 0.0], [-18.797, -2.504, 0.0], [0.0, 0.0, 31.35]], "symbols": ["W", "N", "Si", "N", "N", "Si", "N", "W", "N", "Si", "N", "N", "Si", "N", "W", "N", "Si", "N", "N", "Si", "N", "W", "N", "Si", "N", "N", "Si", "N", "W", "N", "Si", "N", "N", "Si", "N", "W", "N", "Si", "N", "N", "Si", "N", "W", "N", "Si", "N", "N", "Si", "N", "W", "N", "Si", "N", "N", "Si", "N", "W", "N", "Si", "N", "N", "Si", "N", "W", "N", "Si", "N", "N", "Si", "N", "W", "N", "Si", "N", "N", "Si", "N", "W", "N", "Si", "N", "N", "Si", "N", "W", "N", "Si", "N", "N", "Si", "N", "Os", "Os", "Os", "Os", "Os", "Os", "Os", "Os", "Os", "Os", "Os", "Os", "Os", "Os", "Os", "Os", "Os", "Os", "Os", "Os", "Os", "Os", "Os", "Os", "Os", "Os", "Os", "Os", "Os", "Os", "Os", "Os", "Os", "Os", "Os", "Os", "Os", "Os", "Os", "Os", "Os", "Os", "Os", "Os", "Os", "Os", "Os", "Os", "Os", "Os", "Os", "Os", "Os", "Os", "Os", "Os", "Os", "Os", "Os", "Os", "Os", "Os", "Os", "Os"], "positions_A": [[-29.576, 1.75, 20.838], [-29.563, 3.422, 22.102], [-29.567, 3.426, 23.827], [-28.109, 2.588, 24.302], [-29.586, 3.417, 19.566], [-29.606, 3.392, 17.852], [-28.181, 2.547, 17.321], [-26.684, 1.743, 20.76], [-26.666, 3.414, 22.03], [-26.671, 3.416, 23.759], [-25.22, 2.576, 24.235], [-26.702, 3.401, 19.487], [-26.733, 3.403, 17.772], [-25.293, 2.575, 17.162], [-28.129, 4.248, 20.803], [-28.112, 5.921, 22.069], [-28.117, 5.925, 23.796], [-26.662, 5.086, 24.266], [-28.161, 5.911, 19.537], [-28.166, 5.896, 17.826], [-26.735, 5.069, 17.31], [-23.795, 1.75, 20.699], [-23.788, 3.417, 21.969], [-23.789, 3.412, 23.701], [-22.35, 2.574, 24.205], [-23.824, 3.42, 19.414], [-23.804, 3.409, 17.697], [-22.337, 2.605, 17.247], [-25.242, 4.252, 20.724], [-25.225, 5.92, 21.993], [-25.228, 5.917, 23.725], [-23.784, 5.078, 24.212], [-25.24, 5.927, 19.434], [-25.279, 5.903, 17.716], [-23.803, 5.08, 17.145], [-20.906, 1.761, 20.7], [-20.915, 3.426, 21.972], [-20.912, 3.416, 23.705], [-19.479, 2.584, 24.242], [-20.872, 3.444, 19.409], [-20.883, 3.445, 17.689], [-19.387, 2.624, 17.173], [-22.351, 4.255, 20.688], [-22.35, 5.923, 21.962], [-22.351, 5.916, 23.694], [-20.916, 5.082, 24.217], [-22.354, 5.914, 19.411], [-22.344, 5.946, 17.698], [-20.873, 5.142, 17.155], [-18.013, 1.765, 20.773], [-18.033, 3.433, 22.041], [-18.029, 3.426, 23.769], [-16.589, 2.597, 24.31], [-17.999, 3.431, 19.505], [-17.958, 3.457, 17.797], [-16.516, 2.614, 17.344], [-19.458, 4.271, 20.733], [-19.478, 5.936, 22.002], [-19.473, 5.925, 23.733], [-18.038, 5.096, 24.275], [-19.45, 5.952, 19.447], [-19.409, 5.952, 17.733], [-17.954, 5.118, 17.318], [-15.118, 1.764, 20.845], [-15.132, 3.434, 22.109], [-15.131, 3.432, 23.833], [-13.679, 2.602, 24.35], [-15.103, 3.438, 19.578], [-15.087, 3.433, 17.866], [-13.666, 2.578, 17.397], [-16.566, 4.27, 20.813], [-16.584, 5.938, 22.078], [-16.582, 5.934, 23.805], [-15.136, 5.105, 24.337], [-16.539, 5.943, 19.543], [-16.527, 5.952, 17.829], [-15.083, 5.102, 17.354], [-12.223, 1.754, 20.857], [-12.22, 3.426, 22.122], [-12.223, 3.43, 23.846], [-10.764, 2.595, 24.331], [-12.226, 3.419, 19.592], [-12.24, 3.411, 17.881], [-10.826, 2.552, 17.334], [-13.67, 4.263, 20.861], [-13.676, 5.935, 22.124], [-13.678, 5.936, 23.848], [-12.221, 5.104, 24.348], [-13.669, 5.929, 19.598], [-13.657, 5.928, 17.89], [-12.244, 5.069, 17.39], [-2.329, 3.349, 14.724], [-0.076, 0.033, 14.731], [-4.747, 1.959, 14.733], [-6.982, 0.268, 14.736], [-11.697, 2.179, 14.658], [-9.42, -1.194, 14.652], [-14.14, 0.645, 14.646], [-16.433, -0.979, 14.647], [-18.764, 0.024, 13.986], [-16.504, 1.537, 13.979], [-2.413, 0.888, 13.979], [-4.637, -0.577, 13.977], [-9.335, 1.289, 13.98], [-7.086, 2.788, 13.987], [-11.778, -0.325, 13.99], [-14.068, -1.864, 13.986], [-1.175, 4.226, 12.415], [-17.622, -1.722, 12.415], [-3.524, 2.661, 12.415], [-5.874, 1.096, 12.415], [-10.573, 2.974, 12.415], [-8.224, -0.47, 12.415], [-12.923, 1.409, 12.415], [-15.273, -0.156, 12.415], [-17.622, 0.783, 11.639], [-15.273, 2.348, 11.639], [-1.175, 1.722, 11.639], [-3.524, 0.156, 11.639], [-8.224, 2.035, 11.639], [-5.874, 3.6, 11.639], [-10.573, 0.47, 11.639], [-12.923, -1.096, 11.639], [0.0, 5.009, 10.017], [-16.447, -0.939, 10.017], [-2.35, 3.444, 10.017], [-4.699, 1.878, 10.017], [-9.398, 3.757, 10.017], [-7.049, 0.313, 10.017], [-11.748, 2.191, 10.017], [-14.098, 0.626, 10.017], [-16.447, 1.565, 9.233], [-14.098, -1.878, 9.233], [-18.797, 0.0, 9.233], [-2.35, 0.939, 9.233], [-7.049, 2.818, 9.233], [-4.699, -0.626, 9.233], [-9.398, 1.252, 9.233], [-11.748, -0.313, 9.233], [-17.622, -1.722, 7.662], [-15.273, -0.156, 7.662], [-1.175, 4.226, 7.662], [-3.524, 2.661, 7.662], [-8.224, -0.47, 7.662], [-5.874, 1.096, 7.662], [-10.573, 2.974, 7.662], [-12.923, 1.409, 7.662], [-15.273, 2.348, 7.0], [-12.923, -1.096, 7.0], [-17.622, 0.783, 7.0], [-1.175, 1.722, 7.0], [-5.874, 3.6, 7.0], [-3.524, 0.156, 7.0], [-8.224, 2.035, 7.0], [-10.573, 0.47, 7.0]]}, "structure_after_dft": {"cell_A": [[0.0, 5.009, 0.0], [-18.797, -2.504, 0.0], [0.0, 0.0, 31.35]], "symbols": ["W", "N", "Si", "N", "N", "Si", "N", "W", "N", "Si", "N", "N", "Si", "N", "W", "N", "Si", "N", "N", "Si", "N", "W", "N", "Si", "N", "N", "Si", "N", "W", "N", "Si", "N", "N", "Si", "N", "W", "N", "Si", "N", "N", "Si", "N", "W", "N", "Si", "N", "N", "Si", "N", "W", "N", "Si", "N", "N", "Si", "N", "W", "N", "Si", "N", "N", "Si", "N", "W", "N", "Si", "N", "N", "Si", "N", "W", "N", "Si", "N", "N", "Si", "N", "W", "N", "Si", "N", "N", "Si", "N", "W", "N", "Si", "N", "N", "Si", "N", "Os", "Os", "Os", "Os", "Os", "Os", "Os", "Os", "Os", "Os", "Os", "Os", "Os", "Os", "Os", "Os", "Os", "Os", "Os", "Os", "Os", "Os", "Os", "Os", "Os", "Os", "Os", "Os", "Os", "Os", "Os", "Os", "Os", "Os", "Os", "Os", "Os", "Os", "Os", "Os", "Os", "Os", "Os", "Os", "Os", "Os", "Os", "Os", "Os", "Os", "Os", "Os", "Os", "Os", "Os", "Os", "Os", "Os", "Os", "Os", "Os", "Os", "Os", "Os"], "positions_A": [[-29.565, 1.727, 20.926], [-29.558, 3.398, 22.175], [-29.561, 3.401, 23.908], [-28.11, 2.564, 24.388], [-29.569, 3.396, 19.676], [-29.577, 3.384, 17.942], [-28.14, 2.544, 17.447], [-26.673, 1.724, 20.892], [-26.664, 3.393, 22.144], [-26.667, 3.396, 23.879], [-25.219, 2.559, 24.359], [-26.682, 3.389, 19.642], [-26.695, 3.39, 17.908], [-25.252, 2.558, 17.378], [-28.119, 4.229, 20.912], [-28.11, 5.9, 22.161], [-28.113, 5.903, 23.895], [-26.663, 5.065, 24.372], [-28.134, 5.896, 19.664], [-28.134, 5.888, 17.933], [-26.694, 5.058, 17.445], [-23.783, 1.727, 20.866], [-23.779, 3.396, 22.117], [-23.779, 3.394, 23.853], [-22.336, 2.558, 24.344], [-23.795, 3.397, 19.61], [-23.788, 3.392, 17.875], [-22.333, 2.57, 17.417], [-25.229, 4.231, 20.877], [-25.22, 5.899, 22.128], [-25.222, 5.899, 23.864], [-23.777, 5.062, 24.348], [-25.229, 5.903, 19.619], [-25.245, 5.892, 17.882], [-23.787, 5.061, 17.371], [-20.892, 1.732, 20.864], [-20.895, 3.4, 22.117], [-20.894, 3.396, 23.853], [-19.454, 2.563, 24.359], [-20.878, 3.406, 19.606], [-20.884, 3.409, 17.868], [-19.417, 2.58, 17.378], [-22.337, 4.232, 20.86], [-22.336, 5.9, 22.113], [-22.336, 5.899, 23.849], [-20.895, 5.064, 24.348], [-22.34, 5.898, 19.609], [-22.337, 5.91, 17.874], [-20.88, 5.09, 17.378], [-17.999, 1.734, 20.894], [-18.009, 3.403, 22.145], [-18.006, 3.401, 23.879], [-16.564, 2.569, 24.388], [-17.993, 3.402, 19.646], [-17.977, 3.415, 17.913], [-16.532, 2.578, 17.453], [-19.445, 4.239, 20.878], [-19.454, 5.907, 22.128], [-19.451, 5.903, 23.864], [-18.01, 5.07, 24.373], [-19.44, 5.914, 19.622], [-19.426, 5.914, 17.887], [-17.976, 5.081, 17.444], [-15.107, 1.734, 20.926], [-15.114, 3.404, 22.175], [-15.112, 3.404, 23.908], [-13.664, 2.571, 24.407], [-15.1, 3.406, 19.677], [-15.092, 3.403, 17.944], [-13.656, 2.56, 17.482], [-16.553, 4.239, 20.911], [-16.562, 5.908, 22.162], [-16.56, 5.907, 23.895], [-15.115, 5.075, 24.4], [-16.54, 5.91, 19.661], [-16.538, 5.917, 17.926], [-15.09, 5.075, 17.453], [-12.213, 1.729, 20.933], [-12.212, 3.4, 22.183], [-12.213, 3.402, 23.915], [-10.762, 2.567, 24.4], [-12.214, 3.396, 19.687], [-12.221, 3.396, 17.954], [-10.788, 2.548, 17.451], [-13.66, 4.235, 20.934], [-13.663, 5.906, 22.183], [-13.663, 5.908, 23.915], [-12.213, 5.074, 24.407], [-13.66, 5.903, 19.689], [-13.652, 5.906, 17.96], [-12.221, 5.059, 17.482], [-2.338, 3.4, 14.473], [-0.032, 0.016, 14.479], [-4.714, 1.922, 14.476], [-7.019, 0.286, 14.476], [-11.727, 2.184, 14.453], [-9.406, -1.22, 14.452], [-14.118, 0.63, 14.45], [-16.442, -0.958, 14.451], [-18.782, 0.012, 13.785], [-16.469, 1.551, 13.783], [-2.378, 0.916, 13.785], [-4.668, -0.602, 13.786], [-9.372, 1.272, 13.785], [-7.068, 2.802, 13.787], [-11.76, -0.321, 13.785], [-14.089, -1.872, 13.785], [-1.175, 4.226, 12.21], [-17.622, -1.722, 12.21], [-3.524, 2.661, 12.21], [-5.874, 1.096, 12.21], [-10.573, 2.974, 12.21], [-8.224, -0.47, 12.21], [-12.923, 1.409, 12.21], [-15.273, -0.156, 12.21], [-17.622, 0.783, 11.43], [-15.273, 2.348, 11.43], [-1.175, 1.722, 11.43], [-3.524, 0.156, 11.43], [-8.224, 2.035, 11.43], [-5.874, 3.6, 11.43], [-10.573, 0.47, 11.43], [-12.923, -1.096, 11.43], [0.0, 5.009, 9.818], [-16.447, -0.939, 9.818], [-2.35, 3.444, 9.818], [-4.699, 1.878, 9.818], [-9.398, 3.757, 9.818], [-7.049, 0.313, 9.818], [-11.748, 2.191, 9.818], [-14.098, 0.626, 9.818], [-16.447, 1.565, 9.045], [-14.098, -1.878, 9.045], [-18.797, 0.0, 9.045], [-2.35, 0.939, 9.045], [-7.049, 2.818, 9.045], [-4.699, -0.626, 9.045], [-9.398, 1.252, 9.045], [-11.748, -0.313, 9.045], [-17.622, -1.722, 7.461], [-15.273, -0.156, 7.461], [-1.175, 4.226, 7.461], [-3.524, 2.661, 7.461], [-8.224, -0.47, 7.461], [-5.874, 1.096, 7.461], [-10.573, 2.974, 7.461], [-12.923, 1.409, 7.461], [-15.273, 2.348, 6.78], [-12.923, -1.096, 6.78], [-17.622, 0.783, 6.78], [-1.175, 1.722, 6.78], [-5.874, 3.6, 6.78], [-3.524, 0.156, 6.78], [-8.224, 2.035, 6.78], [-10.573, 0.47, 6.78]]}}, {"contact_thickness": "10 planes", "contact_strains": [0.0342, -0.0328], "area_A2": 94.15, "weight": 0.5, "values": {"electron_barrier_eV": 1.176, "hole_barrier_eV": 1.518, "work_function_of_slab_underside_eV": 5.156, "vacuum_level_change_on_adding_sheet_eV": -1.122, "rigid_work_of_separation_J_per_m2": 0.521, "spacing_between_outer_planes_A": 3.026}, "largest_force_eV_per_A": 0.026, "structure_from_learned_potential": {"cell_A": [[0.0, 5.009, 0.0], [-18.797, -2.504, 0.0], [0.0, 0.0, 33.721]], "symbols": ["W", "N", "Si", "N", "N", "Si", "N", "W", "N", "Si", "N", "N", "Si", "N", "W", "N", "Si", "N", "N", "Si", "N", "W", "N", "Si", "N", "N", "Si", "N", "W", "N", "Si", "N", "N", "Si", "N", "W", "N", "Si", "N", "N", "Si", "N", "W", "N", "Si", "N", "N", "Si", "N", "W", "N", "Si", "N", "N", "Si", "N", "W", "N", "Si", "N", "N", "Si", "N", "W", "N", "Si", "N", "N", "Si", "N", "W", "N", "Si", "N", "N", "Si", "N", "W", "N", "Si", "N", "N", "Si", "N", "W", "N", "Si", "N", "N", "Si", "N", "Os", "Os", "Os", "Os", "Os", "Os", "Os", "Os", "Os", "Os", "Os", "Os", "Os", "Os", "Os", "Os", "Os", "Os", "Os", "Os", "Os", "Os", "Os", "Os", "Os", "Os", "Os", "Os", "Os", "Os", "Os", "Os", "Os", "Os", "Os", "Os", "Os", "Os", "Os", "Os", "Os", "Os", "Os", "Os", "Os", "Os", "Os", "Os", "Os", "Os", "Os", "Os", "Os", "Os", "Os", "Os", "Os", "Os", "Os", "Os", "Os", "Os", "Os", "Os", "Os", "Os", "Os", "Os", "Os", "Os", "Os", "Os", "Os", "Os", "Os", "Os", "Os", "Os", "Os", "Os"], "positions_A": [[-29.573, 1.75, 23.21], [-29.561, 3.423, 24.473], [-29.565, 3.427, 26.198], [-28.106, 2.589, 26.672], [-29.584, 3.418, 21.938], [-29.604, 3.393, 20.223], [-28.179, 2.548, 19.692], [-26.682, 1.743, 23.131], [-26.664, 3.414, 24.401], [-26.668, 3.417, 26.13], [-25.218, 2.577, 26.605], [-26.7, 3.402, 21.858], [-26.731, 3.404, 20.143], [-25.291, 2.576, 19.533], [-28.127, 4.249, 23.174], [-28.11, 5.922, 24.44], [-28.114, 5.926, 26.167], [-26.659, 5.087, 26.637], [-28.159, 5.912, 21.908], [-28.164, 5.897, 20.197], [-26.733, 5.07, 19.681], [-23.793, 1.75, 23.07], [-23.785, 3.418, 24.34], [-23.787, 3.412, 26.072], [-22.348, 2.575, 26.574], [-23.822, 3.421, 21.784], [-23.802, 3.41, 20.067], [-22.335, 2.606, 19.617], [-25.24, 4.253, 23.094], [-25.223, 5.921, 24.364], [-25.226, 5.918, 26.095], [-23.782, 5.079, 26.582], [-25.238, 5.928, 21.804], [-25.278, 5.903, 20.087], [-23.802, 5.081, 19.515], [-20.903, 1.762, 23.07], [-20.913, 3.426, 24.342], [-20.91, 3.417, 26.075], [-19.477, 2.585, 26.612], [-20.869, 3.445, 21.779], [-20.881, 3.446, 20.059], [-19.384, 2.625, 19.543], [-22.348, 4.256, 23.058], [-22.348, 5.924, 24.332], [-22.348, 5.917, 26.064], [-20.914, 5.083, 26.586], [-22.352, 5.915, 21.781], [-22.343, 5.947, 20.069], [-20.87, 5.143, 19.524], [-18.011, 1.765, 23.143], [-18.031, 3.433, 24.411], [-18.027, 3.426, 26.139], [-16.587, 2.598, 26.68], [-17.997, 3.432, 21.875], [-17.955, 3.458, 20.168], [-16.513, 2.615, 19.715], [-19.456, 4.272, 23.104], [-19.476, 5.937, 24.372], [-19.471, 5.926, 26.103], [-18.036, 5.096, 26.645], [-19.447, 5.952, 21.818], [-19.406, 5.953, 20.103], [-17.952, 5.119, 19.688], [-15.115, 1.765, 23.216], [-15.13, 3.435, 24.48], [-15.129, 3.433, 26.204], [-13.677, 2.603, 26.722], [-15.101, 3.439, 21.949], [-15.084, 3.434, 20.238], [-13.663, 2.579, 19.768], [-16.564, 4.27, 23.184], [-16.582, 5.939, 24.449], [-16.58, 5.935, 26.176], [-15.134, 5.106, 26.708], [-16.536, 5.944, 21.914], [-16.525, 5.953, 20.2], [-15.08, 5.103, 19.725], [-12.221, 1.754, 23.228], [-12.218, 3.427, 24.493], [-12.221, 3.431, 26.217], [-10.762, 2.596, 26.702], [-12.224, 3.42, 21.963], [-12.238, 3.412, 20.253], [-10.824, 2.553, 19.706], [-13.668, 4.264, 23.232], [-13.674, 5.936, 24.496], [-13.675, 5.938, 26.219], [-12.218, 5.105, 26.719], [-13.667, 5.93, 21.97], [-13.655, 5.93, 20.261], [-12.242, 5.07, 19.762], [-2.328, 3.348, 17.1], [-0.077, 0.034, 17.107], [-4.747, 1.959, 17.108], [-6.981, 0.268, 17.112], [-11.695, 2.178, 17.033], [-9.42, -1.193, 17.027], [-14.141, 0.646, 17.021], [-16.432, -0.981, 17.022], [-18.764, 0.024, 16.36], [-16.505, 1.536, 16.353], [-2.413, 0.888, 16.354], [-4.636, -0.576, 16.351], [-9.334, 1.289, 16.354], [-7.086, 2.788, 16.361], [-11.779, -0.325, 16.365], [-14.068, -1.864, 16.36], [-1.175, 4.226, 14.791], [-17.622, -1.722, 14.791], [-3.524, 2.661, 14.791], [-5.874, 1.096, 14.791], [-10.573, 2.974, 14.791], [-8.224, -0.47, 14.791], [-12.923, 1.409, 14.791], [-15.273, -0.156, 14.791], [-17.622, 0.783, 14.01], [-15.273, 2.348, 14.01], [-1.175, 1.722, 14.01], [-3.524, 0.156, 14.01], [-8.224, 2.035, 14.01], [-5.874, 3.6, 14.01], [-10.573, 0.47, 14.01], [-12.923, -1.096, 14.01], [0.0, 5.009, 12.403], [-16.447, -0.939, 12.403], [-2.35, 3.444, 12.403], [-4.699, 1.878, 12.403], [-9.398, 3.757, 12.403], [-7.049, 0.313, 12.403], [-11.748, 2.191, 12.403], [-14.098, 0.626, 12.403], [-16.447, 1.565, 11.631], [-14.098, -1.878, 11.631], [-18.797, 0.0, 11.631], [-2.35, 0.939, 11.631], [-7.049, 2.818, 11.631], [-4.699, -0.626, 11.631], [-9.398, 1.252, 11.631], [-11.748, -0.313, 11.631], [-17.622, -1.722, 10.021], [-15.273, -0.156, 10.021], [-1.175, 4.226, 10.021], [-3.524, 2.661, 10.021], [-8.224, -0.47, 10.021], [-5.874, 1.096, 10.021], [-10.573, 2.974, 10.021], [-12.923, 1.409, 10.021], [-15.273, 2.348, 9.232], [-12.923, -1.096, 9.232], [-17.622, 0.783, 9.232], [-1.175, 1.722, 9.232], [-5.874, 3.6, 9.232], [-3.524, 0.156, 9.232], [-8.224, 2.035, 9.232], [-10.573, 0.47, 9.232], [-16.447, -0.939, 7.663], [-14.098, 0.626, 7.663], [0.0, 5.009, 7.663], [-2.35, 3.444, 7.663], [-7.049, 0.313, 7.663], [-4.699, 1.878, 7.663], [-9.398, 3.757, 7.663], [-11.748, 2.191, 7.663], [-14.098, -1.878, 7.0], [-11.748, -0.313, 7.0], [-16.447, 1.565, 7.0], [-18.797, 0.0, 7.0], [-4.699, -0.626, 7.0], [-2.35, 0.939, 7.0], [-7.049, 2.818, 7.0], [-9.398, 1.252, 7.0]]}, "structure_after_dft": {"cell_A": [[0.0, 5.009, 0.0], [-18.797, -2.504, 0.0], [0.0, 0.0, 33.721]], "symbols": ["W", "N", "Si", "N", "N", "Si", "N", "W", "N", "Si", "N", "N", "Si", "N", "W", "N", "Si", "N", "N", "Si", "N", "W", "N", "Si", "N", "N", "Si", "N", "W", "N", "Si", "N", "N", "Si", "N", "W", "N", "Si", "N", "N", "Si", "N", "W", "N", "Si", "N", "N", "Si", "N", "W", "N", "Si", "N", "N", "Si", "N", "W", "N", "Si", "N", "N", "Si", "N", "W", "N", "Si", "N", "N", "Si", "N", "W", "N", "Si", "N", "N", "Si", "N", "W", "N", "Si", "N", "N", "Si", "N", "W", "N", "Si", "N", "N", "Si", "N", "Os", "Os", "Os", "Os", "Os", "Os", "Os", "Os", "Os", "Os", "Os", "Os", "Os", "Os", "Os", "Os", "Os", "Os", "Os", "Os", "Os", "Os", "Os", "Os", "Os", "Os", "Os", "Os", "Os", "Os", "Os", "Os", "Os", "Os", "Os", "Os", "Os", "Os", "Os", "Os", "Os", "Os", "Os", "Os", "Os", "Os", "Os", "Os", "Os", "Os", "Os", "Os", "Os", "Os", "Os", "Os", "Os", "Os", "Os", "Os", "Os", "Os", "Os", "Os", "Os", "Os", "Os", "Os", "Os", "Os", "Os", "Os", "Os", "Os", "Os", "Os", "Os", "Os", "Os", "Os"], "positions_A": [[-29.57, 1.736, 23.343], [-29.565, 3.407, 24.593], [-29.566, 3.409, 26.326], [-28.115, 2.572, 26.807], [-29.574, 3.405, 22.092], [-29.581, 3.394, 20.358], [-28.143, 2.556, 19.865], [-26.678, 1.733, 23.313], [-26.67, 3.403, 24.565], [-26.672, 3.405, 26.3], [-25.224, 2.568, 26.781], [-26.686, 3.399, 22.063], [-26.697, 3.4, 20.329], [-25.254, 2.567, 19.807], [-28.124, 4.238, 23.33], [-28.116, 5.909, 24.58], [-28.119, 5.911, 26.314], [-26.669, 5.074, 26.793], [-28.136, 5.905, 22.082], [-28.137, 5.899, 20.35], [-26.697, 5.067, 19.86], [-23.788, 1.735, 23.29], [-23.784, 3.404, 24.542], [-23.784, 3.403, 26.277], [-22.34, 2.567, 26.768], [-23.798, 3.406, 22.036], [-23.793, 3.4, 20.301], [-22.34, 2.578, 19.834], [-25.234, 4.239, 23.3], [-25.226, 5.908, 24.551], [-25.228, 5.908, 26.286], [-23.782, 5.071, 26.772], [-25.235, 5.911, 22.043], [-25.248, 5.902, 20.306], [-23.793, 5.071, 19.801], [-20.897, 1.74, 23.288], [-20.899, 3.408, 24.54], [-20.898, 3.405, 26.276], [-19.457, 2.571, 26.78], [-20.886, 3.414, 22.032], [-20.89, 3.415, 20.294], [-19.427, 2.586, 19.806], [-22.342, 4.24, 23.285], [-22.341, 5.909, 24.538], [-22.341, 5.908, 26.273], [-20.899, 5.073, 26.771], [-22.344, 5.907, 22.033], [-22.343, 5.917, 20.299], [-20.887, 5.094, 19.803], [-18.004, 1.741, 23.313], [-18.012, 3.411, 24.564], [-18.01, 3.409, 26.299], [-16.567, 2.576, 26.806], [-17.998, 3.41, 22.064], [-17.986, 3.421, 20.331], [-16.54, 2.583, 19.867], [-19.45, 4.246, 23.299], [-19.457, 5.915, 24.55], [-19.454, 5.911, 26.285], [-18.013, 5.078, 26.792], [-19.446, 5.92, 22.044], [-19.434, 5.921, 20.309], [-17.984, 5.087, 19.858], [-15.111, 1.742, 23.342], [-15.117, 3.412, 24.592], [-15.116, 3.412, 26.325], [-13.668, 2.578, 26.824], [-15.106, 3.413, 22.093], [-15.099, 3.41, 20.359], [-13.662, 2.569, 19.892], [-16.558, 4.246, 23.328], [-16.565, 5.916, 24.579], [-16.564, 5.915, 26.313], [-15.119, 5.082, 26.818], [-16.547, 5.917, 22.079], [-16.545, 5.922, 20.344], [-15.098, 5.081, 19.87], [-12.218, 1.737, 23.349], [-12.217, 3.408, 24.599], [-12.218, 3.41, 26.333], [-10.767, 2.575, 26.818], [-12.219, 3.405, 22.101], [-12.225, 3.405, 20.368], [-10.79, 2.558, 19.868], [-13.665, 4.244, 23.349], [-13.667, 5.914, 24.599], [-13.667, 5.916, 26.332], [-12.218, 5.082, 26.824], [-13.665, 5.912, 22.103], [-13.658, 5.914, 20.371], [-12.225, 5.069, 19.892], [-2.34, 3.409, 16.832], [-0.023, 0.016, 16.83], [-4.712, 1.913, 16.833], [-7.024, 0.291, 16.83], [-11.733, 2.181, 16.813], [-9.403, -1.227, 16.814], [-14.111, 0.635, 16.812], [-16.445, -0.958, 16.814], [-18.782, 0.014, 16.122], [-16.467, 1.55, 16.12], [-2.376, 0.918, 16.122], [-4.671, -0.604, 16.122], [-9.375, 1.27, 16.121], [-7.068, 2.801, 16.123], [-11.761, -0.324, 16.122], [-14.087, -1.868, 16.121], [-1.175, 4.226, 14.553], [-17.622, -1.722, 14.553], [-3.524, 2.661, 14.553], [-5.874, 1.096, 14.553], [-10.573, 2.974, 14.553], [-8.224, -0.47, 14.553], [-12.923, 1.409, 14.553], [-15.273, -0.156, 14.553], [-17.622, 0.783, 13.781], [-15.273, 2.348, 13.781], [-1.175, 1.722, 13.781], [-3.524, 0.156, 13.781], [-8.224, 2.035, 13.781], [-5.874, 3.6, 13.781], [-10.573, 0.47, 13.781], [-12.923, -1.096, 13.781], [0.0, 5.009, 12.185], [-16.447, -0.939, 12.185], [-2.35, 3.444, 12.185], [-4.699, 1.878, 12.185], [-9.398, 3.757, 12.185], [-7.049, 0.313, 12.185], [-11.748, 2.191, 12.185], [-14.098, 0.626, 12.185], [-16.447, 1.565, 11.395], [-14.098, -1.878, 11.395], [-18.797, 0.0, 11.395], [-2.35, 0.939, 11.395], [-7.049, 2.818, 11.395], [-4.699, -0.626, 11.395], [-9.398, 1.252, 11.395], [-11.748, -0.313, 11.395], [-17.622, -1.722, 9.799], [-15.273, -0.156, 9.799], [-1.175, 4.226, 9.799], [-3.524, 2.661, 9.799], [-8.224, -0.47, 9.799], [-5.874, 1.096, 9.799], [-10.573, 2.974, 9.799], [-12.923, 1.409, 9.799], [-15.273, 2.348, 9.028], [-12.923, -1.096, 9.028], [-17.622, 0.783, 9.028], [-1.175, 1.722, 9.028], [-5.874, 3.6, 9.028], [-3.524, 0.156, 9.028], [-8.224, 2.035, 9.028], [-10.573, 0.47, 9.028], [-16.447, -0.939, 7.454], [-14.098, 0.626, 7.454], [0.0, 5.009, 7.454], [-2.35, 3.444, 7.454], [-7.049, 0.313, 7.454], [-4.699, 1.878, 7.454], [-9.398, 3.757, 7.454], [-11.748, 2.191, 7.454], [-14.098, -1.878, 6.756], [-11.748, -0.313, 6.756], [-16.447, 1.565, 6.756], [-18.797, 0.0, 6.756], [-4.699, -0.626, 6.756], [-2.35, 0.939, 6.756], [-7.049, 2.818, 6.756], [-9.398, 1.252, 6.756]]}}], "run_times": ["starting structure from the learned potential PET-MAD, 2 runs (155 to 171 atoms): 151 to 223 s each on 16 vCPUs (AMD EPYC).", "r²SCAN+rVV10 relaxation in our DFT code, 2 runs (155 to 171 atoms): 1,566 to 3,023 s each on 60 vCPUs (AMD EPYC, Intel Xeon).", "r²SCAN+rVV10 single point in our DFT code, 2 runs (155 to 171 atoms): 288 to 402 s each on 60 vCPUs (AMD EPYC).", "r²SCAN+rVV10 single points on the whole and its two parts in our DFT code, 2 runs (155 to 171 atoms): 329 to 864 s each on 60 vCPUs (AMD EPYC, Intel Xeon)."]}